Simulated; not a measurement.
{"formula": "Hf4In2BN", "space_group": "P-3m1", "property": "relaxed structure and formation energy", "method": {"name": "r²SCAN", "program": "dft", "known_error": "On alloys and other crystals with few anions or none in our tests, it missed measured formation enthalpies by 0.05 eV per atom and volumes by 1.5% on average. Its competing phases and elements may have used any of our builds. Put on one zero, their energies agreed within 0.13 meV per atom in nine of ten, but about one magnetic run in fifty ended in another state."}, "notes": ["A learned potential took the relaxation's first steps, and DFT finished it. No distortion of lower symmetry was looked for, except any that an order of spins or orbitals brings, so the crystal may be unstable against one.", "The values with spin–orbit coupling rest on a further run, with no atom moved. All the others leave it out.", "The hull is built from a list of measured and predicted phases of these elements, in the same method. Most of those were relaxed by a learned potential and then loosely by DFT, which in a few left the potential's cell as it was.", "In our tests the cohesive energies of 22 transition metals missed by 0.4 eV per atom on average, and a compound carries its elements' errors in proportion.", "The states at the Fermi level are averaged over about 0.1 eV.", "A label such as Hf1 counts that element's sites, in the structure's order.", "Our list of phases has no other structure of this formula, so none was compared."], "structure": {"cell": {"a": 3.345, "c": 14.732}, "sites": [["Hf", "2d", "1/3", "2/3", 0.0861], ["Hf", "2d", "1/3", "2/3", 0.4198], ["In", "2d", "1/3", "2/3", 0.7448], ["B", "1a", 0, 0, 0], ["N", "1b", 0, 0, 0.5]], "relaxed_in": "r²SCAN", "before_relaxation": {"source": "a calculated one from the Open Quantum Materials Database", "space_group": "P-3m1", "cell": {"a": 3.353, "c": 14.804}, "sites": [["Hf", "2d", "1/3", "2/3", 0.0859], ["Hf", "2d", "1/3", "2/3", 0.42], ["In", "2d", "1/3", "2/3", 0.7451], ["B", "1a", 0, 0, 0], ["N", "1b", 0, 0, 0.5]]}}, "values": {"formation_energy_eV_per_atom": -0.826, "energy_above_hull_meV_per_atom": 35, "cohesive_energy_eV_per_atom": 5.98, "band_gap_eV": 0.0, "states_at_fermi_level_per_eV_per_atom": 0.34, "unenhanced_sommerfeld_coefficient_mJ_per_K2_per_mol_of_atoms": 0.79, "density_g_per_cm3": 11.27, "volume_Å3_per_atom": 17.84, "magnetic_order": "none", "formation_energy_with_spin_orbit_eV_per_atom": -0.828, "band_gap_with_spin_orbit_eV": 0.0, "states_at_fermi_level_with_spin_orbit_per_eV_per_atom": 0.34, "dimensions_of_bonding": 3, "is_polar": false, "nearest_neighbours_Å": {"Hf–N": 2.26, "Hf–B": 2.31, "Hf–In": 3.1}, "neighbours": {"Hf1": "3 B at 2.31 Å, 3 In at 3.15 Å and 9 Hf (3 at 3.19 and 6 at 3.34 Å)", "Hf2": "3 N at 2.26 Å, 9 Hf (3 at 3.05 and 6 at 3.34 Å) and 3 In at 3.10 Å", "In": "6 Hf (3 at 3.10 and 3 at 3.15 Å) and 6 In at 3.34 Å [anticuboctahedron]", "B": "6 Hf at 2.31 Å [BHf₆ octahedron]", "N": "6 Hf at 2.26 Å [NHf₆ octahedron, angles 85 to 95°]"}, "lowest_mixture_of_other_formulas": [{"formula": "Hf2InB2", "space_group": "P-6m2", "share_of_atoms": 0.312, "formation_energy_eV_per_atom": -0.781, "structure_is_from": "our own calculations"}, {"formula": "Hf3InN", "space_group": "Cmcm", "share_of_atoms": 0.312, "formation_energy_eV_per_atom": -0.962, "structure_is_by_analogy": true}, {"formula": "Hf2InN", "space_group": "P6_3/mmc", "share_of_atoms": 0.25, "formation_energy_eV_per_atom": -1.136, "structure_is_by_analogy": true}, {"formula": "HfIn", "space_group": "P4/mmm", "share_of_atoms": 0.125, "formation_energy_eV_per_atom": -0.257, "structure_is_by_analogy": true}], "energy_above_that_mixture_meV_per_atom": 35}, "notes_on_the_results": {"notes": ["Through its 3 N, Hf2 shares edges with 3 Hf, and corners with 9 Hf (Hf–N–Hf 95 to 180°). That count leaves out In and B.", "The formation energy is relative to hcp Hf, tetragonal In, α-rhombohedral B and N₂ molecules.", "No lower state came from starting with parallel spins."]}, "run_times": {"relaxation_and_ground_state": ["The learned potential PET-MAD, first guess at the structure, which DFT may not use (8 atoms): 18 s on 4 vCPUs (AMD EPYC).", "r²SCAN single point, 5 runs (8 atoms): from 10 s (324 k-points, light settings) to 22 s (900 k-points) on 4 vCPUs (AMD EPYC), summing to 92 s.", "r²SCAN relaxation (8 atoms, 288 k-points, 6 steps): 24 s on 4 vCPUs (AMD EPYC).", "r²SCAN single point with band energies (8 atoms, 432 k-points, bands at 182 k-points): 10 s on 16 vCPUs (AMD EPYC).", "r²SCAN single point with density of states (8 atoms, 162 k-points, 1,296-point k-mesh for the density of states): 19 s on 4 vCPUs (AMD EPYC).", "r²SCAN+SOC single point with density of states (8 atoms, 162 k-points, 1,296-point k-mesh for the density of states): 21 s on 16 vCPUs (AMD EPYC).", "Together these used 18 vCPU-minutes."]}}